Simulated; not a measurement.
{"formula": "SrZn(AsO4)(OH)", "space_group": "P2_12_12_1", "property": "electronic permittivity and Born charges", "method": {"name": "HSE06 perturbation theory, with the ions held, on the structure from r²SCAN", "program": "dft", "known_error": "In our tests of HSE06 on 19 crystals without moments, the electronic permittivity was typically 2% from the measured one, and at worst 35% too low, but no tested crystal was molecular or hydrogen-bonded."}, "notes": ["The indices and the reflectance, at normal incidence, hold well below the gap and above the vibrations, and the polarisability is by Clausius and Mossotti's relation. A single permittivity is a mean over directions, and the single index and the reflectance follow from the mean electronic permittivity. The principal indices are listed lowest first, and the birefringence is their spread.", "Tensors have x along a and y in the plane of a and b, and a Born tensor is that of the atom at its site's listed position, with a row for each direction of the field. An element's sites are numbered in the structure's order.", "The structure's stability wasn't tested in HSE06.", "The remaining notes are on the crystal's structure and ground state.", "The gap in r²SCAN is typically 20 to 30% too narrow, by our tests."], "values": {"electronic_permittivity": 3.06, "refractive_index": 1.75, "principal_refractive_indices": [1.741, 1.744, 1.761], "birefringence": 0.02, "reflectance_below_the_gap": 0.074, "electronic_polarisability_Å3_per_formula_unit": 10.4, "electronic_permittivity_tensor": [[3.04, 0, 0], [0, 3.03, 0], [0, 0, 3.1]], "born_charges_e": [{"site": "Sr", "mean": 2.52, "tensor": [[2.62, 0.04, -0.02], [0.11, 2.31, 0.02], [0, -0.16, 2.62]]}, {"site": "Zn", "mean": 2.36, "tensor": [[2.29, 0.17, -0.36], [-0.21, 2.31, 0], [-0.29, -0.05, 2.49]]}, {"site": "H", "mean": 0.59, "tensor": [[0.29, -0.08, 0.02], [-0.1, 0.96, -0.35], [0.03, -0.28, 0.51]]}, {"site": "As", "mean": 3.36, "tensor": [[3.27, 0.06, -0.04], [0.12, 3.36, 0.16], [-0.04, 0.15, 3.46]]}, {"site": "O1", "mean": -1.59, "tensor": [[-1.53, 0.02, -0.03], [0.02, -1.63, 0.11], [0, 0.07, -1.62]]}, {"site": "O2", "mean": -1.88, "tensor": [[-1.44, 0.02, -0.04], [-0.04, -2.31, 0.62], [0, 0.54, -1.88]]}, {"site": "O3", "mean": -1.75, "tensor": [[-1.39, -0.17, -0.04], [-0.22, -2.02, 0.43], [-0.03, 0.32, -1.83]]}, {"site": "O4", "mean": -1.8, "tensor": [[-2.1, -0.12, 0.44], [-0.1, -1.49, 0.14], [0.5, 0.15, -1.82]]}, {"site": "O5", "mean": -1.81, "tensor": [[-2.01, 0.05, -0.46], [0.08, -1.49, 0], [-0.57, -0.04, -1.94]]}]}, "structure": {"cell": {"a": 6.035, "b": 7.656, "c": 9.276}, "sites": [["Sr", "4a", 0.0278, 0.1341, 0.1687], ["Zn", "4a", 0.2345, 0.268, 0.5094], ["H", "4a", 0.0144, 0.0031, 0.4917], ["As", "4a", 0.0136, 0.6217, 0.6841], ["O", "4a", 0.005, 0.1115, 0.4365], ["O", "4a", 0.0096, 0.9462, 0.9293], ["O", "4a", 0.0671, 0.7917, 0.5728], ["O", "4a", 0.2288, 0.1457, 0.725], ["O", "4a", 0.2392, 0.6078, 0.7931]], "relaxed_in": "r²SCAN", "starting_structure": "a calculated one from the Materials Project"}, "ground_state": {"method": "r²SCAN", "program": "dft", "energy_above_hull_meV_per_atom": 0, "magnetic_order": "none"}, "run_times": {"this_property": ["HSE06 single point (36 atoms, 8 k-points): 41 s on 16 vCPUs (Intel Xeon).", "HSE06 DFPT permittivity and Born charges with their ground state (36 atoms, 8 k-points, further k-points of its own for the field's response): 2.4 min on 16 vCPUs (Intel Xeon).", "Together these used 50 vCPU-minutes."]}}